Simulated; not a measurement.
{"formula": "ZrCl4", "space_group": "P2/c", "property": "relaxed structure and ground state", "method": {"name": "r²SCAN", "program": "dft", "in_general": "The crystal is relaxed with density functional theory in a plane-wave PAW code, using r²SCAN, a meta-GGA functional, with spin. DFT starts from a learned potential's guess (PET-MAD or PET-OMat) where that lies near the starting structure, and from the starting structure too where the guess goes far. A few collinear magnetic orders are tried wherever a moment survives, and the relaxation keeps the starting symmetry unless such an order lowers it. All this is at 0 K, for perfectly ordered crystals, without zero-point energy, spin–orbit coupling, a Hubbard U or long-range dispersion forces.", "caveats": ["A structure of 1931 has it as cubic. This is the accepted monoclinic one, with chains of octahedra."]}, "structure": {"cell": {"a": 6.505, "b": 7.602, "c": 6.286, "beta": 108.31}, "sites": [["Zr", "2e", 0, 0.162, 0.25], ["Cl", "4g", 0.2217, 0.1051, 0.9954], ["Cl", "4g", 0.2502, 0.3576, 0.4748]], "relaxed_in": "r²SCAN", "starting_structure": "a measured one from the Crystallography Open Database", "before_relaxation": {"space_group": "P2/c", "cell": {"a": 6.361, "b": 7.407, "c": 6.256, "beta": 109.3}, "sites": [["Zr", "2e", 0, 0.1641, 0.25], ["Cl", "4g", 0.2263, 0.1076, 0.9978], ["Cl", "4g", 0.2552, 0.3629, 0.4795]]}}, "values": {"volume_Å3_per_atom": 29.51, "density_g_per_cm3": 2.62, "formation_energy_eV_per_atom": -2.104, "cohesive_energy_eV_per_atom": 4.28, "band_gap_eV": 4.07, "least_direct_gap_eV": 4.1, "magnetic_order": "none"}, "measured": ["Measured at an unlisted temperature: a = 6.361 Å, b = 7.407 Å, c = 6.256 Å and β = 109.30° (Krebs, Zeitschrift für anorganische und allgemeine Chemie 378, 263, 1970; COD 1537550). The relaxed volume is 6.1% larger. In the measured cell, the relaxed fractional coordinates put every atom within 0.06 Å of its measured place."], "notes_on_the_results": {"notes": ["Relaxed ZrCl₄: space group P2/c, 10 atoms in the primitive cell, 29.51 Å³ per atom, 2.62 g/cm³", "Neighbours: Zr has 6 Cl (2 at 2.33, 2 at 2.51 and 2 at 2.68 Å) [ZrCl₆ octahedron, uneven bonds, angles 79 to 101°]. Cl1 has 2 Zr at 2.51 and 2.68 Å (101° apart). Cl2 has 1 Zr at 2.33 Å. The shortest Zr–Zr distance is 3.99 Å.", "The strongest bonds, judged by their lengths, form chains, and the shortest contact between those is Cl–Cl at 3.82 Å.", "Formation energy: −2.104 eV per atom, from ω-Zr (space group P6/mmm, lower in r²SCAN than its usual form) and Cl₂ molecules.", "Cohesive energy: 4.28 eV per atom, from free atoms. The elements' own are Zr 5.69, Cl 1.30. The calculated values leave out spin–orbit coupling, which lowers the cohesive energy of this crystal by 0.05 eV per atom, to 4.23. That estimate has only the changes in the elements' own cohesive energies.", "Magnetism: no moments survive from a start with parallel spins.", "Band gap (r²SCAN): 4.07 eV, indirect, from Γ to the zone-boundary point k = (0.5, 0.5, 0). The least direct gap is 4.10 eV, at a point near k = (0.33, 0, −0.43). Here k is in the reciprocal axes of the conventional cell."]}, "run_times": {"this_calculation": ["r²SCAN single point (10 atoms, 36 k-points, spin-polarised): 8 s on 4 vCPUs (AMD EPYC).", "r²SCAN relaxation (10 atoms, 36 k-points, 8 steps): 11 s on 4 vCPUs (AMD EPYC).", "r²SCAN relaxation (10 atoms, 144 k-points, 2 steps): 6 s on 16 vCPUs (AMD EPYC).", "r²SCAN single point with band energies (10 atoms, 36 k-points, bands at 86 k-points): 8 s on 16 vCPUs (AMD EPYC).", "r²SCAN single point with band energies, 2 runs (10 atoms, 36 k-points): 8 s (bands at 36 k-points) and 10 s (bands at 10 k-points) on 4 vCPUs.", "Together these used 6.2 vCPU-minutes."]}}